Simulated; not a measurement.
{"film": "amorphous InGaZnO₄", "defect": "one added H", "series": "Added H atoms in amorphous InGaZnO₄, from site to site", "method": "Plane-wave PAW DFT in our DFT code, at the one k-point (¼, ¼, ¼) and at the film's own fixed lattice. r²SCAN found the structures, with the middle of a smooth cutoff at 330 eV in the searches and then at 540 eV. HSE06, DD-PBE0 and HISS are single points at those structures, at 510 eV. DD-PBE0 has 1/ε∞ = 0.276 of exact exchange, by the film's calculated ε∞, and HISS is a double range-separated hybrid. An even number of electrons was relaxed without spin, and then tested for a lower magnetic state in r²SCAN, but in the hybrids only at saddles with a narrow gap. \"HSE06, relaxed\" is no single point, but has each structure converged again in HSE06. At each charge DFT relaxed starting structures about the site, and for a full shell that stayed there a learned potential proposed more. The lowest form at the site was taken, which needn't be the lowest in the cell. Where hops were searched, it then settled, step by step, into any lower minimum that it reaches with its electrons kept, either over less than 0.2 eV or, if that minimum is no hop away, by a way no higher than its lowest hop. Values are for the settled form unless they say otherwise. H was searched throughout one sphere, of radius 3.5 Å about an O, so its forms lie at different places. At +1 it's a hydroxyl. At −1 it was searched as H⁻ on metal, and separately as a hydroxyl beside two electrons that metals trap within 4.2 Å of the H, and a level takes the lower of those in each method unless it says otherwise. That second search mostly began by drawing two metals together as the O between them made way. It had no learned potential, hops or settling, so how fast its form arises is unknown, and charge 0 wasn't started from it. A hop moves an O or H by over 1.5 Å to another site, or changes what an H is bonded to. It keeps any trapped electrons at every minimum and saddle on its way, and in r²SCAN has a barrier back of at least 0.15 eV. Its barrier is r²SCAN's highest saddle over the start, with no zero-point energy or correction for images. Where it has several, those within 0.1 eV of that one were tested too, and some lower ones, as where its prefactor is large. Its rate adds the waiting time over any of them that lengthens the wait by a quarter or more in some method. An untested one may still be the slowest. A rate is along that one way, and counts no time in any minimum but the start. A hop's end may fall further. A single hop may be undone, so these aren't the activation energies of diffusion. Climbing-image nudged elastic bands (NEBs) ran towards the likeliest neighbouring minima. A saddle was sought at each hump, and any that converged was relaxed down both sides, until saddles, or NEBs with no hump, joined the two ends, or a few rounds had run. The lowest hops found are given, with each sort of end in turn. Rates are from harmonic transition-state theory with quantum modes and no thermal expansion, times Skodje and Truhlar's tunnelling factor for a parabolic barrier. A prefactor is one saddle's rate divided by exp(−barrier/kT), so it includes the zero-point energy, which the barrier leaves out. Every method's rate has r²SCAN's prefactor, in which any other mode within 15 cm⁻¹ of zero counts as 15. The modes are the whole cell's, at the lower cutoff. Structures and charges are r²SCAN's. In, Ga and Zn count as bonded to O within 2.65, 2.35 and 2.5 Å, and to H within 2.45, 2.2 and 2.25. A bond to O is broken or made if it passes that by 0.15 Å on both sides. Coordinates are in Å from the O, the vacant site, the H or the middle of two H.", "film's_making": "The film is modelled by 8 cubic, periodic and stoichiometric cells of 168 atoms, with no surface and no hydrogen of their own. A learned potential cooled each from a melt, at 10 K/ps from 1,900 to 700 K, at no pressure. r²SCAN relaxed the cells to zero pressure, though a cube keeps a shear stress of about 1 GPa, and aged them: it put a vacancy (neutral, and +2) or a proton at each O, or a hydride beside each metal atom, relaxed, undid that and relaxed again, and kept any form that was over 0.04 eV lower with no O–O or metal–metal bond. A wider search can still find lower ones. A sputtered or ALD film isn't made so, and its structure may differ.", "known_errors": "At 34 sites r²SCAN's search was repeated with twice the effort and another seed. Of their 50 lowest barriers, 37 stayed within 0.05 eV. The rest moved by a median of 24%, and three several-fold, mostly as the defect began in another form. At the full cutoff and with opposite finite differences, 12 hops' r²SCAN prefactors moved by 0.08 of a decade (root mean square; 20%), but the harmonic approximation itself wasn't tested. Converged again in cells eight times as large, in r²SCAN at the lower cutoff, 61 barriers moved by 0.10 eV (root mean square; 12% of their mean), and most where the defect rearranges the film widely. Nine more had saddles whose filled level lay over r²SCAN's conduction edge or within 0.3 eV of it, and at least four of those ionised. Even with their electrons kept at the defect, the nine fell by 25% on average (17% in HSE06 at those structures), and two by over 75%. At the same structures, 31 r²SCAN barriers differed in VASP by 0.05 eV (root mean square; 6%). Against the RPA at the same structures, 36 barriers of defects with H were on average 12% lower in r²SCAN, and 7 to 8% in HSE06 and DD-PBE0, while HISS's scattered by 12%. For 24 of bare vacancies, the root mean square difference was 5% in HSE06 and DD-PBE0, 10% in r²SCAN and 14% in HISS. ", "lab_check": "We found no measurement of single hops in a film, or of H⁻'s, so only H⁺'s long-range diffusion was tested. For H⁺ in crystalline In₂O₃, HSE06's diffusivity at 450 °C was 6 times the measured one, within our bar of 30 times, but its activation energy was 44% (0.21 eV) too high, which misses our bar of 25%. In amorphous InGaZnO₄, HSE06's diffusivity (a geometric mean of eight cells) was off from four measured ones by a factor of 12 (from the logarithms' root mean square), within the bar of 30, being about 12 times too low at 100 °C and 19 times too high at 400. Its activation energy was 54% (0.44 eV) over the slope through those four, which misses the bar of 25%, and the other methods' were 46 to 68% over. The search was widened after the first comparison, in which HSE06 had a factor of 14 and 61%. The four are from one study, by way of a later paper's figure, of films rich in H whose ratio we took to be 1:1:1, and don't lie on one line: deuterium's slope up to 200 °C is 0.89 eV, and H's from 300 °C is 1.29. In crystalline ZnO, where we set no bar as measured slopes disagree, HSE06's diffusivity at 300 °C was about 85 times two measured ones, which traps may lower. Models of films' anneals and transistors' drift that were built on like calculations have missed their tests against measurements.", "cell": {"atoms": "In24 Ga24 Zn24 O96", "side_Å": 12.85, "film's_density_g/cm³": 5.84}, "site": "cell 7, site 105, an O that was chosen at random, apart from its cell's others", "charges": [{"charge": "+1", "start": {"hydrogen_is": "a hydroxyl", "hydrogen": [{"nearest_O_Å": 0.988, "next_O_Å": 1.72, "between_those_O_Å": 2.64, "nearest_O's_metals": "Zn at 2.07 Å (5 O), Zn at 2.09 Å (5 O), In at 2.26 Å (7 O)", "Bader_charge_e": 0.61}]}, "search": "18 relaxations at neighbouring places, 30 NEBs and 37 saddles", "hops": [{"hop": "the proton moves to another O", "saddles_on_the_way": 2, "H_moves_Å": [1.62], "film's_change": {"furthest_move": "Ga by 0.88 Å", "move_over_0.5_Å": "1 Ga and 1 O", "bonds_broken": "1 In–O, 1 Ga–O and 1 Zn–O", "bonds_made": "1 In–O and 1 Ga–O"}, "saddle": {"its_unstable_mode_moves_most": "H", "hydrogen": [{"nearest_O_Å": 1.23, "next_O_Å": 1.25, "between_those_O_Å": 2.46, "nearest_O's_metals": "In at 2.05 Å (4 O), In at 2.15 Å (6 O), Zn at 2.39 Å (5 O)", "Bader_charge_e": 0.59}], "atoms_within_3.5_Å_of_the_moving_H_xyz": "H 0.00 0.00 0.00; O -0.67 -1.03 -0.01; O 0.84 0.90 0.16; Zn 0.73 -0.37 1.81; In -1.60 -0.46 -1.74; O 1.34 -0.98 -1.92; Ga 2.41 0.12 -0.82; O -1.55 1.01 1.78; O -1.36 1.62 -1.53; O 2.12 -1.31 0.79; Zn 0.42 2.41 -1.19; In 0.71 -2.56 -0.63; O -0.60 -1.39 2.76; Ga -2.48 -0.56 2.13; O 2.24 1.69 -2.05; O 1.19 1.05 3.10", "imaginary_wavenumber_cm⁻¹": 1014}, "end": {"hydrogen_is": "a hydroxyl", "hydrogen": [{"nearest_O_Å": 0.988, "next_O_Å": 1.92, "between_those_O_Å": 2.87, "nearest_O's_metals": "In at 2.09 Å (4 O), In at 2.23 Å (6 O)", "Bader_charge_e": 0.58}]}, "end_over_the_start_eV": {"r²SCAN": 0.39, "HSE06": 0.47, "DD-PBE0": 0.5, "HISS": 0.62, "HSE06, relaxed": 0.48}, "barrier_eV": {"r²SCAN": 0.62, "HSE06": 0.7, "DD-PBE0": 0.73, "HISS": 0.87, "HSE06, relaxed": 0.71}, "barrier's_range_across_methods": {"eV": 0.25, "percent_of_their_mean": 35}, "zero-point_change_eV": -0.13, "rates": {"100 °C": {"prefactor_THz": 260.0, "log10_of_the_rate_per_second": {"r²SCAN": 6.0, "HSE06": 4.9, "DD-PBE0": 4.5, "HISS": 2.7, "HSE06, relaxed": 4.9}, "range_in_decades": 3.4, "H's_rate_over_D's": 4.3}, "250 °C": {"prefactor_THz": 72.0, "log10_of_the_rate_per_second": {"r²SCAN": 7.9, "HSE06": 7.1, "DD-PBE0": 6.8, "HISS": 5.5, "HSE06, relaxed": 7.0}, "range_in_decades": 2.4, "H's_rate_over_D's": 2.8}, "400 °C": {"prefactor_THz": 38.0, "log10_of_the_rate_per_second": {"r²SCAN": 8.9, "HSE06": 8.3, "DD-PBE0": 8.1, "HISS": 7.1, "HSE06, relaxed": 8.3}, "range_in_decades": 1.9, "H's_rate_over_D's": 2.3}}}, {"hop": "the proton moves to another O", "saddles_on_the_way": 4, "H_moves_Å": [3.26], "film's_change": {"furthest_move": "Zn by 0.96 Å", "move_over_0.5_Å": "1 Zn", "bonds_broken": "1 In–O and 1 Zn–O", "bonds_made": "1 In–O and 2 Zn–O"}, "saddle": {"its_unstable_mode_moves_most": "H", "hydrogen": [{"nearest_O_Å": 1.191, "next_O_Å": 1.26, "between_those_O_Å": 2.44, "nearest_O's_metals": "Zn at 1.89 Å (4 O), Ga at 2.07 Å (5 O), In at 2.26 Å (6 O)", "Bader_charge_e": 0.6}], "atoms_within_3.5_Å_of_the_moving_H_xyz": "H 0.00 0.00 0.00; O 0.80 0.00 -0.88; O -0.65 -0.16 1.07; Ga 1.14 -1.69 0.27; Zn -1.82 1.21 0.32; O 2.09 -0.30 1.24; In 2.19 1.55 0.01; O 0.65 2.28 1.29; O -0.16 -2.56 -0.83; Zn 0.53 -0.45 -2.70; In 0.46 0.85 2.74; O -1.20 2.61 -0.98; Zn -1.18 -1.71 2.38; O -3.20 -0.08 -0.24; O 0.57 -2.78 1.80", "imaginary_wavenumber_cm⁻¹": 908}, "end": {"hydrogen_is": "a hydroxyl", "hydrogen": [{"nearest_O_Å": 0.966, "next_O_Å": 2.33, "between_those_O_Å": 2.79, "nearest_O's_metals": "Zn at 1.91 Å (4 O), Ga at 2.17 Å (6 O), In at 2.34 Å (6 O)", "Bader_charge_e": 0.56}]}, "end_over_the_start_eV": {"r²SCAN": 0.29, "HSE06": 0.32, "DD-PBE0": 0.32, "HISS": 0.33, "HSE06, relaxed": 0.32}, "barrier_eV": {"r²SCAN": 0.63, "HSE06": 0.62, "DD-PBE0": 0.63, "HISS": 0.66, "HSE06, relaxed": 0.63}, "barrier's_range_across_methods": {"eV": 0.04, "percent_of_their_mean": 6}, "zero-point_change_eV": -0.11, "rates": {"100 °C": {"prefactor_THz": 130.0, "log10_of_the_rate_per_second": {"r²SCAN": 5.6, "HSE06": 5.8, "DD-PBE0": 5.7, "HISS": 5.3, "HSE06, relaxed": 5.6}, "range_in_decades": 0.5, "H's_rate_over_D's": 4.3}, "250 °C": {"prefactor_THz": 43.0, "log10_of_the_rate_per_second": {"r²SCAN": 7.6, "HSE06": 7.7, "DD-PBE0": 7.6, "HISS": 7.3, "HSE06, relaxed": 7.6}, "range_in_decades": 0.4, "H's_rate_over_D's": 2.8}, "400 °C": {"prefactor_THz": 25.0, "log10_of_the_rate_per_second": {"r²SCAN": 8.7, "HSE06": 8.8, "DD-PBE0": 8.7, "HISS": 8.5, "HSE06, relaxed": 8.7}, "range_in_decades": 0.3, "H's_rate_over_D's": 2.3}}}, {"hop": "the proton moves to another O", "saddles_on_the_way": 2, "H_moves_Å": [1.5], "film's_change": {"furthest_move": "O by 0.84 Å", "move_over_0.5_Å": "2 O", "bonds_broken": "1 Zn–O", "bonds_made": "2 Zn–O"}, "saddle": {"its_unstable_mode_moves_most": "H", "hydrogen": [{"nearest_O_Å": 1.222, "next_O_Å": 1.26, "between_those_O_Å": 2.46, "nearest_O's_metals": "In at 2.09 Å (5 O), In at 2.10 Å (5 O), Zn at 2.50 Å (6 O)", "Bader_charge_e": 0.6}], "atoms_within_3.5_Å_of_the_moving_H_xyz": "H 0.00 0.00 0.00; O -0.82 0.89 -0.17; O 0.94 -0.83 -0.11; Zn 0.99 0.29 -1.79; O -1.16 -1.34 1.55; In -2.52 -0.12 0.49; O 0.52 1.35 2.19; In 2.30 0.24 1.27; O -0.54 -0.62 -2.59; O 2.23 1.51 -0.41; Zn 0.74 -2.43 1.09; In -0.42 2.69 0.83; Zn -0.13 -0.35 2.93; O 1.63 -1.30 2.55; In -0.87 -2.57 -2.00", "imaginary_wavenumber_cm⁻¹": 1087}, "end": {"hydrogen_is": "a hydroxyl", "hydrogen": [{"nearest_O_Å": 0.972, "next_O_Å": 2.27, "between_those_O_Å": 2.71, "nearest_O's_metals": "In at 2.13 Å (5 O), In at 2.14 Å (5 O)", "Bader_charge_e": 0.58}]}, "end_over_the_start_eV": {"r²SCAN": 0.16, "HSE06": 0.18, "DD-PBE0": 0.19, "HISS": 0.22, "HSE06, relaxed": 0.19}, "barrier_eV": {"r²SCAN": 0.69, "HSE06": 0.74, "DD-PBE0": 0.76, "HISS": 0.85, "HSE06, relaxed": 0.75}, "barrier's_range_across_methods": {"eV": 0.15, "percent_of_their_mean": 20}, "zero-point_change_eV": -0.12, "rates": {"100 °C": {"prefactor_THz": 210.0, "log10_of_the_rate_per_second": {"r²SCAN": 4.9, "HSE06": 4.3, "DD-PBE0": 4.1, "HISS": 2.9, "HSE06, relaxed": 4.2}, "range_in_decades": 2.1, "H's_rate_over_D's": 5.4}, "250 °C": {"prefactor_THz": 51.0, "log10_of_the_rate_per_second": {"r²SCAN": 7.0, "HSE06": 6.6, "DD-PBE0": 6.4, "HISS": 5.5, "HSE06, relaxed": 6.5}, "range_in_decades": 1.5, "H's_rate_over_D's": 3.1}, "400 °C": {"prefactor_THz": 26.0, "log10_of_the_rate_per_second": {"r²SCAN": 8.2, "HSE06": 7.9, "DD-PBE0": 7.7, "HISS": 7.1, "HSE06, relaxed": 7.8}, "range_in_decades": 1.2, "H's_rate_over_D's": 2.4}}}]}, {"charge": "−1", "start": {"hydrogen_is": "H on metal", "hydrogen": [{"nearest_O_Å": 2.519, "its_metals": "In at 1.82 Å (4 O), In at 1.96 Å (5 O)", "Bader_charge_e": -0.44}]}, "search": "22 relaxations at neighbouring places, 17 NEBs and 24 saddles", "ionising": "It can give electrons to the conduction band, as it becomes a hydroxyl. In r²SCAN the lowest such way found has its top 1.13 eV over the start. That is only an upper bound, and has no rate, since the band lies well over its true edge at this k-point.", "hops": [{"hop": "H moves among the metals", "saddles_on_the_way": 1, "at_the_highest": "a rearrangement on the way", "H_moves_Å": [1.65], "film's_change": {"furthest_move": "O by 1.30 Å", "move_over_0.5_Å": "6 O, 2 In, 1 Ga and 1 Zn", "bonds_broken": "2 In–O, 1 Ga–O and 2 Zn–O", "bonds_made": "2 In–O, 1 Ga–O and 2 Zn–O"}, "saddle": {"its_unstable_mode_moves_most": "H", "hydrogen": [{"nearest_O_Å": 2.341, "its_metals": "In at 1.81 Å (5 O)", "Bader_charge_e": -0.46}], "atoms_within_3.5_Å_of_the_moving_H_xyz": "H 0.00 0.00 0.00; In 1.14 0.46 -1.32; Ga -1.41 -1.29 1.33; O -1.76 0.45 1.47; In -1.88 1.64 -0.30; O -0.57 1.72 -1.94; O 2.45 -1.07 -0.31; O 0.20 -2.06 1.73; O -2.06 -1.84 -0.32; O 0.27 -0.79 -2.79; O 2.40 1.86 -0.09; Zn 1.63 -2.61 0.51; In -0.70 -2.41 -1.90; In 3.30 0.33 1.06", "imaginary_wavenumber_cm⁻¹": 42}, "end": {"hydrogen_is": "H on metal", "hydrogen": [{"nearest_O_Å": 2.555, "its_metals": "In at 1.87 Å (4 O), In at 2.00 Å (5 O)", "Bader_charge_e": -0.47}]}, "end_over_the_start_eV": {"r²SCAN": 0.07, "HSE06": 0.12, "DD-PBE0": 0.14, "HISS": 0.22, "HSE06, relaxed": 0.12}, "barrier_eV": {"r²SCAN": 0.63, "HSE06": 0.73, "DD-PBE0": 0.75, "HISS": 0.89, "HSE06, relaxed": 0.72}, "barrier's_range_across_methods": {"eV": 0.25, "percent_of_their_mean": 34}, "zero-point_change_eV": -0.08, "rates": {"100 °C": {"prefactor_THz": 180.0, "log10_of_the_rate_per_second": {"r²SCAN": 5.7, "HSE06": 4.4, "DD-PBE0": 4.1, "HISS": 2.3, "HSE06, relaxed": 4.6}, "range_in_decades": 3.4, "H's_rate_over_D's": 1.2}, "250 °C": {"prefactor_THz": 130.0, "log10_of_the_rate_per_second": {"r²SCAN": 8.0, "HSE06": 7.1, "DD-PBE0": 6.8, "HISS": 5.6, "HSE06, relaxed": 7.2}, "range_in_decades": 2.4, "H's_rate_over_D's": 1.1}, "400 °C": {"prefactor_THz": 110.0, "log10_of_the_rate_per_second": {"r²SCAN": 9.3, "HSE06": 8.6, "DD-PBE0": 8.4, "HISS": 7.4, "HSE06, relaxed": 8.7}, "range_in_decades": 1.9, "H's_rate_over_D's": 1.1}}}, {"hop": "from H on metal to a hydroxyl", "saddles_on_the_way": 1, "H_moves_Å": [1.7], "film's_change": {"furthest_move": "In by 0.72 Å", "move_over_0.5_Å": "1 In", "bonds_broken": "1 In–O", "bonds_made": "2 In–O"}, "saddle": {"its_unstable_mode_moves_most": "H", "hydrogen": [{"nearest_O_Å": 1.464, "its_metals": "In at 1.84 Å (5 O)", "Bader_charge_e": -0.03}], "atoms_within_3.5_Å_of_the_moving_H_xyz": "H 0.00 0.00 0.00; O -1.18 -0.11 0.86; In 0.94 -0.98 -1.24; Ga -0.24 0.26 2.39; Zn -1.74 -1.95 0.39; O 1.32 -0.69 2.51; Zn -0.27 1.69 -2.37; O -0.58 -0.47 -2.84; Zn -2.85 0.82 0.09; O 0.12 2.01 2.20; O -1.88 1.89 -1.39; O 1.63 1.08 -2.35; O -0.51 -2.95 -0.65; In 2.42 1.93 -0.54; O 2.04 -2.39 -0.03; O 0.72 3.10 -0.83; In -0.76 3.16 0.65; Zn 2.80 -1.20 1.36; O -3.07 -1.06 -0.81", "imaginary_wavenumber_cm⁻¹": 975}, "end": {"hydrogen_is": "a hydroxyl", "hydrogen": [{"nearest_O_Å": 0.988, "next_O_Å": 2.73, "between_those_O_Å": 3.1, "nearest_O's_metals": "Ga at 1.90 Å (4 O), Zn at 2.09 Å (4 O), Zn at 2.20 Å (6 O)", "Bader_charge_e": 0.49}], "trapped_electrons": {"of_the_highest_filled_level": "In with 5 O has 21% (and gains 0.76 e)"}}, "end_over_the_start_eV": {"r²SCAN": 0.35, "HSE06": 0.39, "DD-PBE0": 0.45, "HISS": 0.67, "HSE06, relaxed": 0.37}, "barrier_eV": {"r²SCAN": 0.95, "HSE06": 1.0, "DD-PBE0": 1.04, "HISS": 1.18, "HSE06, relaxed": 1.02}, "barrier's_range_across_methods": {"eV": 0.24, "percent_of_their_mean": 23}, "zero-point_change_eV": -0.09, "rates": {"100 °C": {"prefactor_THz": 390.0, "log10_of_the_rate_per_second": {"HSE06": 1.1, "DD-PBE0": 0.5, "HISS": -1.4, "HSE06, relaxed": 0.8}, "range_in_decades": 2.5, "H's_rate_over_D's": 2.7}, "250 °C": {"prefactor_THz": 180.0, "log10_of_the_rate_per_second": {"HSE06": 4.6, "DD-PBE0": 4.2, "HISS": 2.8, "HSE06, relaxed": 4.4}, "range_in_decades": 1.8, "H's_rate_over_D's": 1.9}, "400 °C": {"prefactor_THz": 130.0, "log10_of_the_rate_per_second": {"HSE06": 6.6, "DD-PBE0": 6.3, "HISS": 5.2, "HSE06, relaxed": 6.5}, "range_in_decades": 1.4, "H's_rate_over_D's": 1.7}}, "notes": ["At the saddle, in r²SCAN, the highest filled level lies over the conduction edge or within 0.3 eV of it, so in a larger cell the band may take its electrons.", "At the end, in r²SCAN and HSE06, the highest filled level lies over the conduction edge or within 0.3 eV of it, so in a larger cell the band may take its electrons."]}]}], "note_on_the_runs": "A run of rough relaxations has up to four, with the time of all and the steps of the longest.", "run_times": ["rough r²SCAN relaxations of a search, in our DFT code, 11 runs (169 atoms): 103 to 580 s each on 8 vCPUs (AMD EPYC).", "rough r²SCAN bands, with their saddles and descents, in our DFT code, 47 runs (169 atoms): 138 to 2,669 s each on 8 vCPUs (AMD EPYC).", "r²SCAN saddle search and single point, in our DFT code, 6 runs (169 atoms): 232 to 732 s each on 8 vCPUs (AMD EPYC).", "single points in HSE06, DD-PBE0, HISS, with the search for lower states, in our DFT code, 10 runs (169 atoms): 38 to 115 s each on one H200.", "HSE06 saddle search and single point, in our DFT code, 5 runs (169 atoms): 28 to 84 s each on one H200.", "r²SCAN relaxation and single point, in our DFT code, 5 runs (169 atoms): 204 to 259 s each on 8 vCPUs (AMD EPYC).", "HSE06 relaxation and single point, in our DFT code, 5 runs (169 atoms): 21 to 27 s each on one H200.", "the whole cell's rough r²SCAN force constants, by finite differences, in our DFT code, 7 runs (169 atoms): 158 to 191 s each on one H200."]}